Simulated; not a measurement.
{"formula": "KBaScCl6", "space_group": "P-31c", "property": "refractive index and optical absorption", "method": {"name": "r²SCAN+rVV10 by independent particles, moved to HSE06's gap, without excitons, local fields, phonons or spin–orbit coupling", "program": "dft", "known_error": "In our tests on 54 crystals with direct gaps over 1.2 eV, it missed the refractive index measured below the gap by 3% on average, while Abbe numbers were about a quarter too high, and absorption near the edge was often only half the measured."}, "notes": ["The onsets rest on HSE06's gap, which is too narrow in such halides, and leave out excitons, which lower a real edge and so take back part of that error. In our tests on five, that gap lay from 1.5 eV under the measured edge of absorption to 0.3 above it.", "The remaining notes are on the crystal's structure and ground state.", "The gap of a halide in r²SCAN+rVV10 is typically 25 to 35% too narrow, by our tests."], "structure": {"cell": {"a": 7.423, "c": 11.676}, "sites": [["K", "2b", 0, 0, 0], ["Ba", "2c", "1/3", "2/3", 0.25], ["Sc", "2d", "2/3", "1/3", 0.25], ["Cl", "12i", 0.0577, 0.3911, 0.6278]], "relaxed_in": "r²SCAN+rVV10", "starting_structure": "a calculated one from the Alexandria database"}, "values": {"refractive_index_at_long_wavelengths": 1.67, "electronic_permittivity": 2.79, "refractive_index_at_589_nm": 1.69, "refractive_index_at_589_nm_by_polarisation": {"across c": 1.7, "along c": 1.68}, "birefringence_at_long_wavelengths": 0.028, "birefringence_at_589_nm": 0.029, "abbe_number": 37, "onset_of_direct_absorption_at_1_per_μm_eV": 5.65, "onset_above_band_gap_eV": 0.04, "onset_of_direct_absorption_at_10_per_μm_eV": 5.7, "direct_absorption_at_589_nm_per_μm": 0, "efficiency_of_an_ideal_solar_cell_0.5_μm_thick_by_direct_absorption_percent": 0.0}, "ground_state": {"method": "r²SCAN+rVV10", "program": "dft", "energy_above_hull_meV_per_atom": 57, "magnetic_order": "none"}, "notes_on_the_results": {"notes": ["Every transition is moved up by 1.18 eV, which makes the least direct gap 5.63 eV, as in HSE06. The band gap in HSE06 is 5.60 eV, and without phonons nothing is absorbed between the two.", "The transition across r²SCAN+rVV10's least direct gap, at Γ, is weak: its Kane energy 2|p|²/m is 0.46 eV, as a mean over polarisations (0.29 across c and 0.82 along c). That is summed over the 4 transitions within about 0.03 eV of the lowest. The first transition at that point whose mean Kane energy is 1 eV or more lies 0.53 eV higher. But absorption is strong just above that gap, so the transition across the least direct gap doesn't describe the edge.", "The polarisations' onsets lie close together: their spread, from where one reaches 1 per μm to where all do, is 0.03 eV.", "Up to 13 eV, the mean ε₂, smoothed by 0.1 eV, has 5 peaks, of which the lowest in energy and the most prominent are 1.2 at 5.8 eV, 3.4 at 6.4 eV, 3.0 at 7.7 eV and 3.9 at 8.7 eV."]}, "run_times": {"this_property": ["HSE06 single point with band energies (18 atoms, 12 k-points, bands at 3 k-points): 18 s on 16 vCPUs (AMD EPYC).", "r²SCAN+rVV10 single point with independent-particle optics (18 atoms, 48 k-points, 189 bands, k·p interpolation between the k-points): 1.9 min on 4 vCPUs (Intel Xeon).", "r²SCAN+rVV10 single point with independent-particle optics (18 atoms, 48 k-points, 1 k-point for the optics, 67 empty bands): 57 s on 4 vCPUs (Intel Xeon).", "Together these used 16 vCPU-minutes."]}}